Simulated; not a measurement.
{"formula": "RhPt3", "space_group": "P4/mmm", "property": "plasma frequency and Fermi velocity", "method": {"name": "r²SCAN", "program": "The DFT code and BoltzTraP2 26.3.1", "known_error": "In our tests on 28 metals, its plasma frequencies missed the measured ones by 13% in the median and were mostly too high, most of all in the magnets Fe and FeSn, at 1.7 and 2.6 times the measured."}, "notes": ["BoltzTraP2 interpolated the bands from 1989 irreducible k-points. The sums over the Fermi surface are at 300 K, without spin–orbit coupling. The plasma frequency is Drude's, unscreened. All electrons are taken to have one mean free path λ, which isn't calculated. Correlations that make electrons heavier are left out.", "These are the figures of the magnetic order that is given, and can change much with that order.", "The remaining notes are on the crystal's structure and ground state.", "The magnetic orders were compared without spin–orbit coupling, which is strong on Rh, and can change which is lowest.", "r²SCAN can give a metal moments that are too large, or that the real one lacks, and can choose the wrong order."], "structure": {"cell": {"a": 2.759, "c": 7.88}, "sites": [["Rh", "1a", 0, 0, 0], ["Pt", "1b", 0, 0, 0.5], ["Pt", "2h", 0.5, 0.5, 0.2428]], "relaxed_in": "r²SCAN", "starting_structure": "a calculated one from the Alexandria database"}, "values": {"plasma_frequency_eV": 7.34, "rms_fermi_velocity_1e5_m_per_s": 5.08, "resistivity_times_mean_free_path_1e-16_ohm_m2": 5.4, "lowest_plasma_frequency_eV": 6.75, "highest_plasma_frequency_eV": 7.61, "resistivity_times_mean_free_path_along_best_axis_1e-16_ohm_m2": 4.99, "resistivity_times_mean_free_path_along_worst_axis_1e-16_ohm_m2": 6.46, "spin_polarisation_of_current_percent": 6}, "ground_state": {"method": "r²SCAN", "program": "dft", "energy_above_hull_meV_per_atom": 0, "magnetic_order": "ferromagnetic"}, "notes_on_the_results": {"notes": ["The plasma frequency is 7.61 eV in the ab plane and 6.75 along c, with a root mean square of 7.34.", "The resistivity times λ is 4.99 × 10⁻¹⁶ Ω m² in the ab plane and 6.46 along c, with a harmonic mean of 5.40.", "The mean plasma frequency is 5.35 eV for the majority spin and 5.02 eV for the minority spin, which add in squares. In these sums the two spins have 0.66 and 0.53 states per eV and atom, with root-mean-square velocities of 4.98 and 5.20 × 10⁵ m/s. With one relaxation time, the current's spin polarisation is 6%, in favour of the majority spin."]}, "run_times": {"this_property": ["r²SCAN single point with band energies, 9 runs (4 atoms, 3,468 k-points, spin-polarised): from 8 s (bands at 663 k-points) to 27 s (bands at 320 k-points) on 16 vCPUs, summing to 2.8 min.", "BoltzTraP2, band interpolation and Boltzmann transport, 4 runs (4 atoms): from 32 s (23 bands, 767 irreducible k-points) to 58 s (23 bands, 1,989 irreducible k-points) on 4 vCPUs (AMD EPYC), summing to 2.8 min.", "Together these used 55 vCPU-minutes."]}}